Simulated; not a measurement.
{"material": "amorphous Ge₈Se₉₂", "nominal_atomic_percent": {"Ge": 8.0, "Se": 92.0}, "how_its_cells_were_made": "A learned potential (a NEP) cooled 6 melts of about 100 atoms (starting temperature 1200 K) at 0.7 K/ps, under 0.3 GPa, and another, PET-MAD, annealed them. VASP, in r²SCAN+rVV10 without spin, then relaxed each glass's atoms and volume at 0 K. The melts were cooled under a load, which was chosen to bring six trial glasses near their measured densities. So fast a quench leaves more disorder than a real glass has, and the composition may really crystallise or unmix.", "cells": 6, "density": {"method": "The volume that VASP's r²SCAN+rVV10 gave after the learned potential's quench.", "known_error": "It was about 4% under the measured density in 32 chalcogenide glasses and films.", "g_per_cm3": 4.19}, "thermal_conductivity": {"method": "Calculated by the harmonic theory of Allen and Feldman, in r²SCAN+rVV10 without spin, by our plane-wave PAW DFT code. That relaxed each cell's atoms again at its volume, to 0.003 eV/Å, and found its force constants by perturbation theory, at 300 eV and Γ. They were interpolated to 4×4×4 wavevectors, with the long-ranged forces of the Born charges. Those forces are left out in cell 1, where the filled and empty levels at that k-point, which may be a defect's, lie within 0.5 eV, and the levels there are smeared by 0.05 eV. A mode's diffusivity sums its couplings to the others by the heat flux, and we gave that sum's delta function a Gaussian's standard deviation of 0.35 to 0.36 meV, which is four spacings of the lower half of the modes. The modes have Bose–Einstein statistics, and the structure is frozen at every temperature. Anharmonicity, the long free paths of sound waves, any electrons' heat and a film's interfaces are left out.", "known_error": "It usually reads low, and it failed its check on changes. For about 35 chalcogenide glasses and films at room temperature, it gave a median of about 0.75 of the measured value, and 0.6 to 1.15 for eight in ten. Most bulk selenides read about 0.7, as did Ge₂Sb₂Te₅, the best-measured film, while one laboratory's films and two Te-rich glasses mostly read high. It followed the changes among bulk Ge–Ga–Se glasses, but among like tellurides it did worse than assuming none. Other temperatures are unchecked, and many such glasses soften or crystallise below 600 K.", "numerical_tests": "In tests on about ten chalcogenide cells, another k-point moved the value at 300 K by up to 4%, and the recommended 500 eV by about 1% at most. Leaving out the Born charges' forces lowered it by 2 to 6%. VASP's force constants, with our own sum, gave 7% more in one cell. Twice the atoms moved GeSe₂'s by −1 ± 3%.", "cautions": ["Some of these results are doubtful; see the notes after them."], "at_300_k_w_per_m_k": 0.13, "its_standard_error_over_the_cells": 0.002, "by_cell_at_300_k_w_per_m_k": {"1": 0.139, "2": 0.124, "3": 0.132, "4": 0.128, "5": 0.124, "6": 0.134}, "thermal_diffusivity_at_300_k_mm2_per_s": 0.103, "by_temperature_w_per_m_k": {"100 K": 0.12, "150 K": 0.126, "200 K": 0.128, "250 K": 0.129, "300 K": 0.13, "400 K": 0.131, "500 K": 0.131, "600 K": 0.131}, "notes_on_the_results": {"cautions": ["In cells 4 and 5, some interpolated modes away from Γ are imaginary, and are left out."]}}, "minimum_thermal_conductivity": {"method": "Cahill and Pohl's formula, for comparison, with the speeds of sound from Voigt's averages of VASP's r²SCAN+rVV10 elastic constants. For those a learned potential proposed how the ions follow a strain.", "known_error": "It reads high. For about 35 chalcogenides, the value at 300 K was a median 1.3 times the measured one, and 1.1 to 2.1 for eight in ten. Such cells' Young's moduli average about 14% under the measured ones, so the speeds are probably a little low.", "longitudinal_and_transverse_speeds_km_per_s": [1.98, 1.04], "at_300_k_w_per_m_k": 0.23, "at_high_temperature_w_per_m_k": 0.23}, "thermodynamics": {"method": "Our harmonic sums over the same r²SCAN+rVV10 modes of our DFT code, at constant volume.", "known_error": "They weren't checked against measurements. They leave out anharmonicity, expansion, the glass transition and the configurational entropy.", "heat_capacity_j_per_g_k": {"100 K": 0.227, "150 K": 0.266, "200 K": 0.286, "250 K": 0.296, "300 K": 0.303, "400 K": 0.309, "500 K": 0.312, "600 K": 0.314}, "vibrational_entropy_at_300_k_j_per_k_and_mole_of_atoms": 43.8, "zero_point_energy_mev_per_atom": 25.2}, "vibrations": {"method": "Our sums over the same harmonic r²SCAN+rVV10 modes and Allen–Feldman diffusivities of our DFT code, with the cells pooled. A participation ratio is 1 where all atoms share a mode's energy equally.", "known_error": "They weren't checked against measurements. In four cells of various glasses, VASP's wavenumbers agreed within about 5 cm⁻¹ (root mean square). So small a cell describes the lowest band poorly, and overstates a localised mode's participation ratio.", "columns": ["per cent of the modes", "their mean diffusivity in mm²/s", "per cent of the conductivity at 300 K", "their mean participation ratio at Γ", "per cent of the infrared intensity at Γ, by the Born charges of cells 2, 3, 4, 5 and 6"], "by_wavenumber_per_cm": {"0 to 20": [4.0, 0.378, 15.6, 0.46, 0.2], "20 to 40": [11.8, 0.237, 28.5, 0.49, 1.1], "40 to 60": [11.9, 0.172, 20.9, 0.47, 1.9], "60 to 80": [10.4, 0.123, 13.0, 0.43, 2.9], "80 to 100": [9.1, 0.092, 8.4, 0.4, 3.4], "100 to 120": [8.9, 0.071, 6.3, 0.35, 3.9], "120 to 140": [7.1, 0.036, 2.5, 0.23, 3.5], "140 to 160": [0.9, 0.009, 0.1, 0.1, 0.6], "160 to 180": [0.1, 0.0, 0.0, 0.03, 0.0], "180 to 200": [2.8, 0.005, 0.1, 0.06, 1.3], "200 to 220": [3.1, 0.011, 0.3, 0.1, 4.4], "220 to 240": [6.3, 0.019, 1.1, 0.14, 11.3], "240 to 260": [8.9, 0.018, 1.5, 0.15, 22.9], "260 to 280": [10.2, 0.016, 1.5, 0.13, 24.6], "280 to 300": [3.6, 0.008, 0.3, 0.07, 13.6], "300 to 320": [1.1, 0.003, 0.0, 0.04, 4.5]}}, "dielectric_response": {"method": "Perturbation theory in r²SCAN+rVV10 by our DFT code, on one shifted k-point, with the ions' part from the harmonic modes at Γ. One soft mode can dominate that part in a cell, so these are medians over cells 2, 3, 4, 5 and 6.", "known_error": "These weren't checked against measurements, and defect levels in a quenched cell's gap can inflate them. In 99 chalcogenide cells the electronic constant was a median 6% above that of a method in VASP, and the static one 9%.", "electronic_dielectric_constant": 6.95, "static_dielectric_constant": 8.4, "mean_born_charges_e": {"Ge": 2.4, "Se": -0.21}}, "run_times": ["r²SCAN+rVV10 relaxation, perturbation theory and Allen–Feldman sums in our DFT code (100 atoms): 1,104 s on 16 vCPUs (AMD EPYC).", "r²SCAN+rVV10 relaxation, perturbation theory with a field and Allen–Feldman sums in our DFT code, 5 runs (100 atoms): 993 to 1,395 s each on 16 vCPUs (AMD EPYC)."]}